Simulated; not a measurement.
{"formula": "La4Ni3O10", "space_group": "Cmce", "property": "sound speeds, the Debye temperature, and rough estimates of the thermal conductivity", "method": {"name": "Christoffel's equation for sound, starting from the crystal as relaxed in optB88-vdW", "program": "VASP 6.6.1", "in_general": "The elastic constants, from strained cells in the ground state's own method, give the speeds and the Debye temperature. Cahill's model gives the conductivity of a glass, and Slack's formula a rough one for the crystal, with no scattering calculated and the anharmonicity guessed from Poisson's ratio. In our test on 51 measured crystals, with r²SCAN's elastic constants, Slack's was typically off by a factor of 2.6, either way. The ground state's own program gives the stresses. Our own scripts fit the elastic constants to them, and apply the published formulas.", "caveats": ["The ground state's runs didn't search the filling of the open d or f shell, so a state of lower energy, perhaps with a gap, may have been missed."]}, "structure": {"cell": {"a": 5.412, "b": 27.827, "c": 5.504}, "sites": [["La", "8f", 0, 0.0676, 0.4991], ["La", "8f", 0, 0.1984, 0.4895], ["Ni", "4a", 0, 0, 0], ["Ni", "8f", 0, 0.1389, 0.9976], ["O", "8e", 0.25, 0.0084, 0.25], ["O", "8e", 0.25, 0.133, 0.25], ["O", "8e", 0.25, 0.3543, 0.25], ["O", "8f", 0, 0.0692, 0.9446], ["O", "8f", 0, 0.2161, 0.0374]], "relaxed_in": "optB88-vdW", "starting_structure": "a measured one from the Crystallography Open Database"}, "values": {"longitudinal_sound_speed_of_a_polycrystal_in_km/s": null, "shear_sound_speed_of_a_polycrystal_in_km/s": null, "Debye_mean_of_the_sound_speeds_in_km/s": null, "highest_sound_speed_in_any_direction_in_km/s": null, "lowest_sound_speed_in_any_direction_in_km/s": null, "acoustic_impedance_of_a_polycrystal_in_MRayl": null, "Debye_temperature_from_the_elastic_constants_in_K": null, "least_lattice_thermal_conductivity_at_300_K_by_Cahill's_model_in_W/(m_K)": null, "lattice_thermal_conductivity_at_300_K_by_Slack's_formula_in_W/(m_K)": null}, "notes_on_the_results": {"notes": ["Sound, from the elastic constants by VASP's optB88-vdW: not settled, since a strained cell's calculation failed."]}, "run_times": {"this_calculation": ["The learned potential PET-OMat, finite-difference Hessian to precondition DFT's relaxation (34 atoms): 22 s on 4 vCPUs (AMD EPYC).", "VASP, optB88-vdW relaxation in a fixed cell for the elastic constants, unfinished (34 atoms, 9×9×9 k-mesh, spin-polarised): 5.0 h on 32 vCPUs (Intel Xeon).", "Together these used 160 vCPU-hours."]}}